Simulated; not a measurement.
{"formula": "Zr2B", "space_group": "Cmcm", "property": "plasma frequency and Fermi velocity", "method": {"name": "r²SCAN", "program": "The DFT code and BoltzTraP2 26.3.1", "known_error": "In our tests on 28 metals, its plasma frequencies missed the measured ones by 13% in the median and were mostly too high, most of all in the magnets Fe and FeSn, at 1.7 and 2.6 times the measured."}, "notes": ["BoltzTraP2 interpolated the bands from 352 irreducible k-points. The sums over the Fermi surface are at 300 K, without spin–orbit coupling. The plasma frequency is Drude's, unscreened. All electrons are taken to have one mean free path λ, which isn't calculated. Correlations that make electrons heavier are left out."], "caution": "The crystal's structure or ground state is in some doubt; see the notes after the results.", "structure": {"cell": {"a": 3.488, "b": 17.984, "c": 3.228}, "sites": [["Zr", "4c", 0, 0.0754, 0.25], ["Zr", "4c", 0, 0.3062, 0.25], ["B", "4c", 0, 0.4752, 0.25]], "relaxed_in": "r²SCAN", "starting_structure": "a calculated one from the Alexandria database"}, "values": {"plasma_frequency_eV": 4.09, "rms_fermi_velocity_1e5_m_per_s": 4.0, "resistivity_times_mean_free_path_1e-16_ohm_m2": 12.7, "lowest_plasma_frequency_eV": 2.45, "highest_plasma_frequency_eV": 5.3, "resistivity_times_mean_free_path_along_best_axis_1e-16_ohm_m2": 8.12, "resistivity_times_mean_free_path_along_worst_axis_1e-16_ohm_m2": 28.4}, "ground_state": {"method": "r²SCAN", "program": "dft", "energy_above_hull_meV_per_atom": 78, "magnetic_order": "none"}, "notes_on_the_results": {"notes": ["The plasma frequency is 5.30 eV along c, 4.00 along a and 2.45 along b, with a root mean square of 4.09. On their own k-mesh, these sums have 0.67 states per eV and atom at the Fermi level.", "The resistivity times λ is 8.12 × 10⁻¹⁶ Ω m² along c, 13.0 along a and 28.4 along b, with a harmonic mean of 12.7.", "The remaining notes are on the crystal's structure and ground state.", "Another structure of this formula, one from Alexandria in space group R-3m, lies 46 meV per atom below the crystal."]}, "run_times": {"this_property": ["r²SCAN single point with band energies (6 atoms, 480 k-points, bands at 135 k-points): 18 s on 4 vCPUs (Intel Xeon).", "r²SCAN single point with band energies, 2 runs (6 atoms, 480 k-points): 4 s (bands at 320 k-points) and 12 s (bands at 352 k-points) on 16 vCPUs.", "BoltzTraP2, band interpolation and Boltzmann transport, 2 runs (6 atoms, 6 bands): 4 s (135 irreducible k-points) and 4 s (352 irreducible k-points) on 4 vCPUs (AMD EPYC).", "Together these used 6.0 vCPU-minutes."]}}